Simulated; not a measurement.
{"formula": "Ga2SnTe4", "space_group": "Cccm", "property": "Mössbauer parameters", "of": {"nucleus": "119Sn"}, "method": {"name": "r²SCAN+rVV10", "program": "dft", "known_error": "In our tests its isomer shifts missed 27 measured ones by 0.12 mm/s on average, and its splittings were typically a quarter off, and too large for tin(II)."}, "notes": ["The parameters are for atoms at rest. Velocities are for the γ ray of 23.87 keV. The splitting has the sign of eQVzz, for the excited level's tabulated quadrupole moment Q of −132 mb (Stone, IAEA, INDC(NDS)-0833, 2021).", "The isomer shift is against CaSnO₃ or SnO₂, from the density at the nucleus by a straight line that is fitted to the measured shifts of 27 sites. How well it ranks similar crystals hasn't been tested.", "Spin–orbit coupling is left out, which can move the gradients at and beside Sn and Te. In our tests it moved some heavy elements' by next to nothing, and Bi's in Bi₂Se₃ by over half.", "Where the asymmetry is near 1, the signs and Vzz's axis say little.", "The remaining notes are on the crystal's structure and ground state.", "Without spin–orbit coupling, a narrow gap in r²SCAN+rVV10 of a compound of Sb, Te, Hg or Tl can be too wide as well as too narrow.", "With spin–orbit coupling a gap in r²SCAN+rVV10 is usually too narrow, so it needn't be nearer the real one than the gap without."], "structure": {"cell": {"a": 6.729, "b": 11.336, "c": 11.363}, "sites": [["Ga", "8l", 0.0017, 0.26, 0], ["Sn", "4a", 0, 0, 0.25], ["Te", "8k", 0.25, 0.25, 0.1794], ["Te", "8l", 0.2345, 0.9284, 0]], "relaxed_in": "r²SCAN+rVV10", "starting_structure": "a calculated one from the Alexandria database"}, "values": {"sites": {"Sn": {"isomer_shift_mm_per_s": 3.75, "quadrupole_splitting_mm_per_s": 0.28, "Vzz_1e21_V_per_m2": 2.93, "asymmetry": 0.98}}}, "ground_state": {"method": "r²SCAN+rVV10", "program": "dft", "energy_above_hull_meV_per_atom": 43, "magnetic_order": "none"}, "notes_on_the_results": {"notes": ["At Sn the asymmetry is so near 1 that the quadrupole splitting and Vzz have no sign.", "By Löwdin's projections, Sn's valence shell holds 1.94 s and 1.75 p electrons, of which the p orbital along the axis of Vzz holds 0.57 electrons, and the two across it 0.59 each on average. These counts move charge from anions to cations, so they compare only between sites with like neighbours, and to about 0.03 electron. In our tests an imbalance of under 0.2 electron followed the gradient poorly. In a few test crystals an s electron was worth about +3.6 mm/s of shift, and a p electron −0.4."]}, "run_times": {"this_property": ["r²SCAN+rVV10 single point with electric field gradients (14 atoms, 108 k-points): 13 s on 16 vCPUs (AMD EPYC).", "r²SCAN+rVV10 single point (14 atoms, 108 k-points): 18 s on 16 vCPUs (AMD EPYC).", "Together these used 8.3 vCPU-minutes."]}}